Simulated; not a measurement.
{"property": "binding of a point defect to a dislocation", "host": "ZnS", "host_structure": "zinc-blende", "dislocation": "30° Shockley partial", "burgers_vector": "1/6⟨112⟩, 2.20 Å long", "line": "⟨110⟩", "glide_plane": "{111}", "core": "Zn core", "form": "glide set, unreconstructed", "defect": "Sb in place of S", "series": ["Substitutes for S, and its vacancy, at the 30° Shockley partial (Zn core) in ZnS, by defect", "Sb in place of S at the dislocations of ZnS, by dislocation"], "definition": "The defect's energy in the perfect crystal less that at its best place found at the core, each over the same cell without it, so that a positive value means attraction. The defect is defined by the atoms added and removed, and may take any shape. The main value has the Fermi level at the middle of each method's own gap, and on each side the charge that HSE06 makes stable there, among those found. The cores' own bands keep their filling.", "cell": "A periodic cell of 576 atoms, 15.2 Å long along the line, has two straight dislocations of opposite sign, joined by a ribbon of intrinsic stacking fault. Each lies 18 Å from the nearest other, and the cell was strained to cancel its mean stress, except along the line. The two cores are chemically unlike, and can carry opposite charges, which shifts each one's electrostatic potential. One dislocation takes the defect.", "method": "Plane-wave PAW DFT in our DFT code, at 0 K, with no vibrations or spin–orbit coupling. Every run has a cutoff of 330 eV (the middle of its fade, and below the program's default for many elements) and Gaussian smearing of 0.01 eV. r²SCAN relaxed the structures, at its own lattice. The values in HSE06 and a dielectric-dependent r²SCAN hybrid (18.4% exact exchange, which is 1/ε∞ in r²SCAN) are single points on those. Each supercell's energy follows our DFT code's search for lower electronic states, magnetic ones included. The reference is a perfect supercell of 576 atoms with the same length along the line. Forces are under 0.02 eV/Å, at the k-point (¼, ¼, ¼). Charged cells have Kumagai and Oba's correction, with r²SCAN's static permittivity (a mean of 8.5), and the two cells are aligned by the potential at the atoms farthest from the cores. A charge counts only where our own test finds its carriers bound to the defect, and not spread through the cell or along a core. A carrier that only a hybrid's own relaxation would trap is missed.", "search": "At the core the learned potential PET-MAD made 57 relaxations, from unlike sites and from random leaps. At each charge of the main search another learned potential relaxed 37 starts. DFT relaxed 23 structures: the lowest of those and some sites picked for their strain or bonding, and at other charges its own lowest and some with a bond opened, and some for their likeness to the crystal's best. The perfect crystal was searched likewise, with 13 in DFT.", "known_errors": "This kind of calculation missed its small check against measurements. In Si, r²SCAN binds neutral O 44% and neutral B 90% more strongly than measured, and neutral Au 53% more weakly, though measurements average over sites. A weaker check of sites, mostly against images of nitride alloys, passed with 9 of 10: in eight cases in GaN, AlN and diamond (four from one experiment) r²SCAN puts the solute on the observed side of the core, as its size alone would, and in GaN it picks the dislocation that gathers more Al, but not the one that gathers more Mg. Binding energies in other hosts, and the charge levels, are unchecked. In 15 repeats, a cell with 1.8 times the atoms changed r²SCAN's binding by 0.025 eV (3%) on average, and by up to 0.08 eV (20%) for a charged dopant in GaAs. In 5, a longer line changed it by 0.016 eV (1%) on average. In 29 random cases, two searches from different seeds, one twice as wide and neither with exchanges of atoms, gave main values within 0.05 eV in 25. For a vacancy and an interstitial in SiC they differed by 0.6 and 0.7 eV (19 and 66%). In 6 cases the energy at some charge differed by over 0.1 eV, so the other charges and the levels are less sure. On 67 bindings in 14 semiconductors, r²SCAN in VASP differed by 0.024 eV (2%) on average, and at most by 0.18 eV (43%), for Cu in InP. That leaves out five in which VASP ended in another spin state, and those in which it gave no value. In 58 tests of r²SCAN, PBEsol and RPBE on small cells, these settings gave forces within 0.5% of those at 600 eV with the default cores.", "doubts": ["A charged defect's binding here includes the electrostatic potential of a charged line, which depends on the distance to the other core, and in a real crystal on its screening."], "charge": {"at_the_core": -1, "in_the_perfect_crystal": -1}, "binding_energy_eV": {"r²SCAN": 1.23, "HSE06": 1.3, "dielectric-dependent r²SCAN hybrid": 1.28}, "agreement": "All find attraction. They span 0.07 eV, or 6% of their mean size.", "by_charge": {"+3": {"r²SCAN at the core": "not calculated", "r²SCAN in the perfect crystal": "leaves holes in a band"}, "+2": {"r²SCAN at the core": "not calculated", "r²SCAN in the perfect crystal": "4 Zn at 2.74–2.75 Å, 3.0 μB, and metastable, as freeing carriers to a band gains 0.07 eV"}, "+1": {"r²SCAN at the core": "leaves holes in a band", "r²SCAN in the perfect crystal": "4 Zn at 2.57–2.72 Å, 2.0 μB"}, "0": {"r²SCAN at the core": "leaves holes in a band", "r²SCAN in the perfect crystal": "4 Zn at 2.51–2.64 Å, 1.0 μB"}, "−1": {"r²SCAN at the core": "5 Zn at 2.47–2.87 Å, 0.0 μB", "r²SCAN in the perfect crystal": "4 Zn at 2.48 Å, 0.0 μB", "binding_eV": {"r²SCAN": 1.23, "HSE06": 1.3}}, "−2": {"r²SCAN at the core": "5 Zn at 2.53–2.75 Å, 1.0 μB, but not stable while the clean core is neutral, so the core itself may hold these carriers", "r²SCAN in the perfect crystal": "not calculated"}, "−3": {"r²SCAN at the core": "5 Zn at 2.52–2.70 Å, 0.0 μB, but not stable while the clean core is neutral, so the core itself may hold these carriers", "r²SCAN in the perfect crystal": "not calculated"}}, "charge_levels": {"about": "Transitions between the charges that count, in eV above the perfect crystal's valence edge, so with no shallow, hydrogen-like ones. HSE06 has only the charges that r²SCAN makes stable, or nearly so, in or near its gap, at the core or in the crystal. The core's are given only within the window in which the clean core stays neutral, as judged by the clean array's bands and by opening or forming a bond to trap two carriers, with like trials of one.", "r²SCAN": {"crystal's_gap": 2.71, "in_the_perfect_crystal": {"+1/0": 0.45, "0/−1": 1.04}, "window": [0.99, 1.88], "at_the_core": "none found", "binding_eV_with_the_Fermi_level_at_the_window's_ends": [1.18, 1.23]}, "HSE06": {"crystal's_gap": 3.38, "in_the_perfect_crystal": {"+2/+1": 0.25, "+1/0": 0.83, "0/−1": 1.46}, "window": [1.05, 2.42], "at_the_core": "none found", "binding_eV_with_the_Fermi_level_at_the_window's_ends": [0.89, 1.3]}}, "by_place": {"about": "r²SCAN's binding at each unlike place that it relaxed, with the charge −1 there and in the perfect crystal.", "columns": ["x from the core's middle (Å)", "y", "the clean site's volume (% over the crystal's)", "nearest atoms", "binding (eV)"], "rows": [[1.8, -0.9, 3.5, "5 Zn at 2.47–2.87 Å", 1.23], [-1.7, -0.9, 2.4, "5 Zn at 2.46–2.86 Å", 1.2], [-0.4, -3.9, 3.9, "4 Zn at 2.47–2.52 Å", 0.81], [0.1, 2.3, -1.8, "4 Zn at 2.44–2.50 Å", 0.5], [-8.8, 8.4, 0.1, "4 Zn at 2.48 Å", 0.01, "between the dislocations"]]}, "structures_in_r²SCAN": {"about": "Of the main states. Atoms are given in Å from the guest, with z along the line, and at the core y normal to {111}. The crystal's nearest neighbours are 2.33 Å apart. A Löwdin charge depends on its basis, and suits only a comparison of the two places.", "clean_core": {"period_ang": 3.81, "in_7.62_ang_of_line": {"rings_of_3_4_5_or_7_atoms": {}, "atoms_without_their_four_usual_neighbours": {"Zn bonded to 3 S": 2}}, "shortest_and_longest_bonds_ang": {"Zn–S": [2.24, 2.41]}, "least_and_greatest_bond_angle_deg": [95, 126]}, "at_the_core": {"ang_from_the_core's_middle": 2.0, "side": "away from the extra half-plane (stretched)", "clean_site's_Voronoi_volume_percent_over_the_crystal's": 3.5, "clean_site's_neighbours": {"Zn": 4}, "electron's_potential_energy_at_the_clean_site_over_the_far_atoms'_eV": -0.74, "nearest_atoms": "5 Zn at 2.47–2.87 Å", "ang_off_its_site": 0.31, "host_atoms_that_moved_over_0.3_bonds": 1, "Lowdin_charge_e": -1.4, "moment_added_to_the_cell_muB": 0.0, "charge_correction_eV": 0.09, "atoms": ["Sb 0.00 0.00 0.00", "Zn -2.00 1.20 0.81", "Zn -0.07 -2.53 -0.10", "Zn 1.50 0.89 -1.87", "Zn 1.30 0.90 2.10", "Zn -1.44 0.90 -2.31", "S 0.20 0.00 -3.73", "S 1.57 3.20 -1.40", "S 1.11 -3.18 1.86", "S 1.13 -3.21 -1.99", "S -2.32 -3.17 -0.34", "S -1.78 3.42 0.87", "S 3.58 -0.04 -1.75", "S -3.81 0.00 1.33", "S 3.45 -0.01 2.11", "S 0.21 0.01 4.04", "Zn 0.49 3.98 0.54"]}, "in_the_perfect_crystal": {"nearest_atoms": "4 Zn at 2.48 Å", "ang_off_its_site": 0.01, "host_atoms_that_moved_over_0.3_bonds": 0, "Lowdin_charge_e": -1.43, "moment_added_to_the_cell_muB": 0.0, "charge_correction_eV": 0.09, "atoms": ["Sb 0.00 0.00 0.00", "Zn -1.17 0.83 2.02", "Zn -1.18 0.83 -2.02", "Zn 0.00 -2.48 0.00", "Zn 2.34 0.83 0.00", "S -0.01 0.00 -3.89", "S -0.01 0.00 3.89", "S 3.39 0.00 -1.94", "S 1.12 -3.19 -1.94", "S -2.25 -3.19 0.00", "S 2.26 3.19 0.00", "S 3.39 0.01 1.95", "S 1.12 -3.19 1.95", "S -3.39 0.01 -1.95", "S -1.14 3.19 -1.95", "S -3.39 0.01 1.96", "S -1.14 3.19 1.96"]}}, "run_times": ["r²SCAN relaxation of the host alone in the dipole's cell, with a search for lower electronic states, in our DFT code (576 atoms): 43 s on one H100.", "a search of a defect's sites and shapes, with the learned potential PET-MAD, 2 runs (576 atoms): 258 to 326 s each on 16 vCPUs (AMD EPYC 9755).", "r²SCAN relaxation of the defect in the dipole's cell, with a search for lower electronic states, in our DFT code, 23 runs (576 atoms): 41 to 476 s each on one H100.", "relaxations with a learned potential, and not DFT, 10 runs (576 atoms): 3 to 15 s each on one shared H100.", "r²SCAN relaxation of the host after the guest has left, in the dipole's cell, with a search for lower electronic states, in our DFT code, 5 runs (576 atoms): 44 to 63 s each on one H100.", "HSE06 single point of the defect in the dipole's cell, with a search for lower electronic states, in our DFT code, 4 runs (576 atoms): 91 to 111 s each on one H100.", "HSE06 single point of the host alone in the dipole's cell, with a search for lower electronic states, in our DFT code (576 atoms): 93 s on one H100.", "r²SCAN relaxation of carriers that the clean core traps, in the dipole's cell, with a search for lower electronic states, in our DFT code, 6 runs (576 atoms): 62 to 359 s each on one H100.", "HSE06 single point of carriers that the clean core traps, in the dipole's cell, with a search for lower electronic states, in our DFT code, 3 runs (576 atoms): 88 to 90 s each on one H100.", "dielectric-dependent r²SCAN hybrid single point of the defect in the dipole's cell, with a search for lower electronic states, in our DFT code (576 atoms): 125 s on one H100.", "dielectric-dependent r²SCAN hybrid single point of the host alone in the dipole's cell, with a search for lower electronic states, in our DFT code (576 atoms): 127 s on one H100.", "r²SCAN relaxation of the host alone in the perfect supercell, with a search for lower electronic states, in our DFT code (576 atoms): 36 s on one H100.", "r²SCAN relaxation of the defect in the perfect supercell, with a search for lower electronic states, in our DFT code, 13 runs (576 atoms): 39 to 596 s each on one H100.", "HSE06 single point of the defect in the perfect supercell, with a search for lower electronic states, in our DFT code, 4 runs (576 atoms): 90 to 119 s each on one H100.", "HSE06 single point of the host alone in the perfect supercell, with a search for lower electronic states, in our DFT code (576 atoms): 92 s on one H100.", "dielectric-dependent r²SCAN hybrid single point of the defect in the perfect supercell, with a search for lower electronic states, in our DFT code (576 atoms): 128 s on one H100.", "dielectric-dependent r²SCAN hybrid single point of the host alone in the perfect supercell, with a search for lower electronic states, in our DFT code (576 atoms): 130 s on one H100."]}